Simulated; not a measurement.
{"layers_of": "C6H6", "formula": "C6H6", "series": "Only the coverage changes.", "abbreviations": {"C6H6": "benzene, C6H6"}, "face": "Mo₅Si₃(110)", "about": "Part of a network of reactions for the thermal atomic layer deposition of Mo5Si3 on itself. The slab was cut from the crystal at rev-vdW-DF2's lattice (a = 9.661, c = 4.905 Å), and is 6.8 Å thick, with its lowest 39% of atoms held and Si outermost. In rev-vdW-DF2 it had the lowest surface energy of 18 endings of 3 low-index faces that aren't polar, each in its smallest cell, at chemical potentials midway between those of the film's equilibria with its two neighbouring solids. In rev-vdW-DF2's tests of this slab with Cl, CO and an adatom, a finer k-mesh than the energies' moved an energy of adsorption by up to 0.01 eV (0.7%), a wider cell (where the site was the same) by 0.010 eV (0.5%), and more held layers by 0.11 eV (5.8%), where the percentages are of those energies' mean size.", "method": "Plane-wave PAW DFT in our DFT code. rev-vdW-DF2 made the structures and vibrations, from starts that learned potentials proposed, and r²SCAN+rVV10, optB88-vdW and RPBE are single points on those structures. optB88-vdW is close kin to rev-vdW-DF2, so their agreement shows little. RPBE has no dispersion, so it binds large fragments too weakly, to the slab and to each other. A star marks what is adsorbed. Energies are electronic, with no zero-point energy unless they say so. PET-MAD ran with D3 dispersion. The slab is Mo50Si40, with its lowest 35 atoms held, in a cell of 1.68 nm² by 27.5 Å, with a dipole correction. Its k-mesh is 2×2 shifted for structures and 3×3 shifted for energies, which are extrapolated from a Gaussian smearing of 0.2 eV. Each energy had a search for lower electronic states. rev-vdW-DF2's also tested for a magnet, and the other methods have spin only where it found one. Each layer is the lowest that was found with every copy whole and touching the slab, and with no atom of the slab over about 1.8 Å from its site. It has to repeat with the cell, so an order that doesn't fit is missed. Copies may not come within bonding distance, of about 1.25 single bonds, except by metal, Si or B atoms, or as bare P. Nothing here tests a layer against breaking up, or against a compound of the film. The cell holds only a few copies, and some counts can't pack evenly in it. So where the binding jumps, and by how much, depends on the cell as well as on the ligand. ", "known_errors": ["Against 9 binding energies of H, O and small molecules on Ru, Rh and Ir, derived from measurements, the mean absolute error was 0.33 eV (29% of the mean size) in rev-vdW-DF2, 0.49 (43%) in r²SCAN+rVV10, 0.33 (29%) in optB88-vdW and 0.29 (25%) in RPBE. In rev-vdW-DF2, all of them were too strong. RPBE's error is mostly that of NH₃ and two alkanes, which it binds too weakly or not at all. In rev-vdW-DF2, 7 differences between them of over 0.2 eV (0.61 on average) were 25% off, and 100% had the right sign. So rev-vdW-DF2 missed our pass mark (0.2 eV and 25%, with differences under 50% off and 85% right in sign). Trends between faces are barely tested. No measured case had a halogen, a precursor or a large ligand, or was on Mo or a compound.", "Against the 7 densest layers seen in vacuum on Ru and Rh, the mean absolute error was 0.10 of a layer (17% of the mean size) in rev-vdW-DF2, 0.14 (23%) in r²SCAN+rVV10, 0.10 (17%) in optB88-vdW and 0.08 (14%) in RPBE. Ours end where one more molecule binds by under 30 kT, partly at assumed temperatures, and Cl's and Br's were 56% and 31% too dense in rev-vdW-DF2, though slow sticking may limit the measured ones. Against 2 measured falls of binding with coverage on Ru, the mean absolute error was 0.18 eV (41% of the mean size) in rev-vdW-DF2, 0.15 (34%) in r²SCAN+rVV10, 0.18 (40%) in optB88-vdW and 0.07 (16%) in RPBE. So rev-vdW-DF2 met our pass mark (20% in the layers, and 0.2 eV and 50% in the falls). No measured case was of a large ligand, or on Mo or a compound.", "For 42 random fragments and faces, a search twice as long from another seed differed by 0.010 eV a copy on average over 216 counts (4% of their mean change with coverage), and 0.24 at worst, where no atom of the slab had moved by over 0.8 Å. Where one had, it was 0.037 eV a copy on average over 69 counts (11% of their mean change with coverage), and 0.23 at worst.", "In 54 random cases with no spin in the narrower cells, VASP's r²SCAN+rVV10 gave the changes in a copy's mean energy with coverage within 0.011 eV of this program's on average (2.4% of their mean size), and 0.05 eV at worst."], "search": "At each count the learned potential PET-MAD began 80 to 96 relaxations, of ordered and random arrangements and of changes to the lowest. Another learned potential also ranked the lowest, with short anneals. DFT relaxed up to 5 of each count, and a lower one may exist.", "reaction": "C6H6(g) → C6H6*", "how_to_read": "A further copy's energy is the mean for those added since the row before. Structures have z from the clean slab's highest atom, and leave out H. Distances between copies leave out H.", "clean_face_in_rev-vdW-DF2": {"sides_Å": [[14.04, 0.0], [-6.65, 11.94]], "repeats_of_its_smallest_cell": 5, "work_function_eV": 4.94, "highest_atoms_Å": "Mo 1.46 7.45 -2.03; Mo 6.93 2.67 -2.03; Mo -2.82 5.06 -2.03; Mo 2.65 0.29 -2.03; Mo 5.75 9.84 -2.03; Mo 3.78 3.29 -2.03; Mo 2.60 10.46 -2.03; Mo -0.50 0.91 -2.03; Mo -1.69 8.07 -2.03; Mo 8.06 5.68 -2.03; Si 2.62 5.37 -0.92; Si 8.09 0.60 -0.92; Si -1.66 2.98 -0.92; Si -2.84 10.14 -0.92; Si 6.91 7.76 -0.92; Mo 5.42 5.38 -1.03; Mo 10.89 0.60 -1.03; Mo 1.14 2.99 -1.03; Mo -0.04 10.15 -1.03; Mo -4.33 7.76 -1.03; Mo 4.10 7.75 -1.03; Mo 9.57 2.98 -1.03; Mo -0.18 5.37 -1.03; Mo 5.29 0.59 -1.03; Mo -5.65 10.14 -1.03; Si 2.03 8.95 0.00; Si 7.50 4.18 0.00; Si -2.25 6.56 0.00; Si 3.21 1.79 0.00; Si 6.32 11.34 0.00; Si -0.11 7.76 0.00; Si 5.36 2.98 0.00; Si 9.64 5.37 0.00; Si 1.07 0.60 0.00; Si 4.17 10.15 0.00"}, "layers": [{"copies": 1, "per_nm²": 0.6, "each_further_copy_eV": {"rev-vdW-DF2": -0.5, "r²SCAN+rVV10": -0.54, "optB88-vdW": -0.6, "RPBE": 0.24, "range": "0.84 eV, 179% of their mean size (0.10 eV without RPBE)", "signs": "differ, but only by RPBE's"}, "in_rev-vdW-DF2": {"copies_by_their_bonds": {"no bond to the slab": 1}, "mean_bader_charge_e": 0.02, "work_function_eV": 4.69, "largest_move_of_a_slab_atom_Å": 0.02, "structure_Å": "C 11.79 -0.87 3.44; C 10.41 -0.98 3.24; C 9.68 0.12 2.78; C 10.33 1.33 2.53; C 11.70 1.44 2.73; C 12.43 0.34 3.19"}}, {"copies": 2, "per_nm²": 1.2, "each_further_copy_eV": {"rev-vdW-DF2": -0.53, "r²SCAN+rVV10": -0.56, "optB88-vdW": -0.65, "RPBE": 0.23, "range": "0.88 eV, 179% of their mean size (0.12 eV without RPBE)", "signs": "differ, but only by RPBE's"}, "mean_of_all_copies_eV": {"rev-vdW-DF2": -0.51, "r²SCAN+rVV10": -0.55, "optB88-vdW": -0.62, "RPBE": 0.24}, "in_rev-vdW-DF2": {"copies_by_their_bonds": {"no bond to the slab": 2}, "to_the_nearest_other_copy_Å": "4.34", "mean_bader_charge_e": -0.01, "work_function_eV": 4.6, "largest_move_of_a_slab_atom_Å": 0.01, "structure_Å": "C 9.32 6.13 3.42; C 10.44 6.97 3.43; C 10.32 8.30 3.03; C 9.09 8.80 2.62; C 7.96 7.97 2.61; C 8.08 6.63 3.01; C 10.60 -0.78 3.32; C 9.85 0.29 2.83; C 10.47 1.51 2.53; C 11.85 1.65 2.72; C 12.60 0.58 3.21; C 11.98 -0.63 3.51"}}, {"copies": 3, "per_nm²": 1.8, "each_further_copy_eV": {"rev-vdW-DF2": -0.54, "r²SCAN+rVV10": -0.57, "optB88-vdW": -0.69, "RPBE": 0.31, "range": "1.00 eV, 190% of their mean size (0.15 eV without RPBE)", "signs": "differ, but only by RPBE's"}, "mean_of_all_copies_eV": {"rev-vdW-DF2": -0.52, "r²SCAN+rVV10": -0.56, "optB88-vdW": -0.65, "RPBE": 0.26}, "in_rev-vdW-DF2": {"copies_by_their_bonds": {"no bond to the slab": 3}, "to_the_nearest_other_copy_Å": "3.88 to 4.14", "mean_bader_charge_e": -0.02, "work_function_eV": 4.59, "largest_move_of_a_slab_atom_Å": 0.02, "structure_Å": "C -0.13 1.36 3.32; C -1.27 2.03 2.86; C -1.20 3.39 2.56; C 0.01 4.08 2.72; C 1.14 3.41 3.18; C 1.07 2.05 3.48; C -4.49 6.17 3.42; C -5.46 7.05 2.93; C -5.10 8.35 2.57; C -3.77 8.77 2.69; C -2.80 7.88 3.18; C -3.17 6.58 3.55; C 5.20 1.78 3.53; C 4.98 0.43 3.28; C 6.01 -0.38 2.80; C 7.28 0.17 2.59; C 7.51 1.52 2.84; C 6.47 2.33 3.31"}}, {"copies": 4, "per_nm²": 2.4, "each_further_copy_eV": {"rev-vdW-DF2": -0.6, "r²SCAN+rVV10": -0.62, "optB88-vdW": -0.77, "RPBE": 0.29, "range": "1.06 eV, 186% of their mean size (0.17 eV without RPBE)", "signs": "differ, but only by RPBE's"}, "mean_of_all_copies_eV": {"rev-vdW-DF2": -0.54, "r²SCAN+rVV10": -0.57, "optB88-vdW": -0.68, "RPBE": 0.27}, "in_rev-vdW-DF2": {"copies_by_their_bonds": {"no bond to the slab": 4}, "to_the_nearest_other_copy_Å": "3.87 to 3.94", "mean_bader_charge_e": -0.02, "work_function_eV": 4.53, "largest_move_of_a_slab_atom_Å": 0.01, "structure_Å": "C -0.47 1.19 3.29; C -1.50 2.01 2.81; C -1.26 3.37 2.59; C 0.01 3.91 2.86; C 1.02 3.09 3.36; C 0.79 1.73 3.57; C -4.21 6.26 3.51; C -5.22 7.10 3.03; C -4.91 8.40 2.62; C -3.60 8.86 2.70; C -2.59 8.03 3.18; C -2.89 6.73 3.59; C 5.44 1.78 3.57; C 5.25 0.42 3.31; C 6.31 -0.35 2.81; C 7.56 0.24 2.58; C 7.74 1.60 2.85; C 6.68 2.37 3.33; C 4.47 6.91 2.61; C 3.12 6.59 2.69; C 2.20 7.52 3.18; C 2.65 8.79 3.58; C 4.00 9.11 3.50; C 4.92 8.17 3.02"}}, {"copies": 5, "per_nm²": 3.0, "each_further_copy_eV": {"rev-vdW-DF2": -0.55, "r²SCAN+rVV10": -0.71, "optB88-vdW": -0.25, "RPBE": 1.43, "range": "2.14 eV, 291% of their mean size (0.46 eV without RPBE)", "signs": "differ, but only by RPBE's"}, "mean_of_all_copies_eV": {"rev-vdW-DF2": -0.54, "r²SCAN+rVV10": -0.6, "optB88-vdW": -0.59, "RPBE": 0.5}, "in_rev-vdW-DF2": {"copies_by_their_bonds": {"no bond to the slab": 3, "C to 1 Mo (×2); C to 1 Si (×2)": 2}, "bonds_to_the_slab_Å": {"C–Mo": "2.38 to 2.42", "C–Si": "1.94 to 1.95"}, "to_the_nearest_other_copy_Å": "3.38 to 3.78", "mean_bader_charge_e": -0.59, "work_function_eV": 4.19, "largest_move_of_a_slab_atom_Å": 0.14, "structure_Å": "C 10.50 8.17 1.26; C 9.13 8.54 1.27; C 8.18 7.67 1.96; C 8.55 6.42 2.34; C 9.84 5.84 1.88; C 11.00 6.85 1.76; C 7.03 0.15 2.95; C 7.26 1.52 3.06; C 8.25 2.00 3.92; C 9.00 1.10 4.69; C 8.76 -0.27 4.59; C 7.78 -0.75 3.72; C 10.12 0.14 1.24; C 10.52 1.51 1.22; C 11.74 1.87 1.95; C 12.62 0.92 2.34; C 12.46 -0.49 1.88; C 11.00 -0.96 1.76; C 4.99 6.10 3.60; C 3.84 6.63 3.01; C 2.79 5.79 2.64; C 2.89 4.42 2.86; C 4.04 3.88 3.44; C 5.09 4.72 3.81; C -4.94 9.82 4.79; C -5.40 11.06 4.34; C -4.56 11.89 3.61; C -3.25 11.50 3.34; C -2.78 10.27 3.80; C -3.63 9.43 4.52"}}, {"copies": 6, "per_nm²": 3.6, "each_further_copy_eV": {"rev-vdW-DF2": -0.42, "r²SCAN+rVV10": -0.41, "optB88-vdW": -0.81, "RPBE": -0.54, "range": "0.40 eV, 73% of their mean size (0.40 eV without RPBE)", "signs": "agree"}, "mean_of_all_copies_eV": {"rev-vdW-DF2": -0.52, "r²SCAN+rVV10": -0.57, "optB88-vdW": -0.63, "RPBE": 0.33}, "in_rev-vdW-DF2": {"copies_by_their_bonds": {"no bond to the slab": 5, "C to 1 Mo (×2); C to 1 Si (×2)": 1}, "bonds_to_the_slab_Å": {"C–Mo": "2.41 to 2.42", "C–Si": "1.94 to 1.95"}, "to_the_nearest_other_copy_Å": "3.44 to 3.68", "mean_bader_charge_e": -0.25, "work_function_eV": 4.32, "largest_move_of_a_slab_atom_Å": 0.13, "structure_Å": "C 9.48 4.53 1.75; C 8.01 4.09 1.87; C 7.81 2.69 2.32; C 8.68 1.72 1.95; C 9.93 2.06 1.26; C 10.35 3.41 1.27; C -1.82 8.47 5.04; C -1.47 7.86 3.84; C -0.41 6.95 3.81; C 0.29 6.65 4.98; C -0.07 7.25 6.18; C -1.13 8.17 6.21; C 6.38 9.01 4.05; C 7.05 8.61 2.89; C 8.24 7.89 2.99; C 8.77 7.58 4.24; C 8.11 7.99 5.40; C 6.91 8.71 5.30; C -2.45 12.34 5.16; C -3.78 11.95 4.99; C -4.17 11.30 3.82; C -3.23 11.05 2.82; C -1.90 11.44 2.98; C -1.51 12.08 4.16; C 4.73 4.17 3.91; C 3.58 3.59 3.34; C 2.67 4.39 2.65; C 2.91 5.76 2.51; C 4.06 6.33 3.05; C 4.97 5.54 3.76; C 11.54 1.08 4.14; C 11.15 2.36 4.54; C 12.01 3.44 4.34; C 13.26 3.24 3.74; C 13.64 1.96 3.34; C 12.79 0.88 3.54"}}, {"copies": 7, "per_nm²": 4.2, "each_further_copy_eV": {"rev-vdW-DF2": -0.56, "r²SCAN+rVV10": -0.62, "optB88-vdW": -0.77, "RPBE": 0.48, "range": "1.25 eV, 206% of their mean size (0.21 eV without RPBE)", "signs": "differ, but only by RPBE's"}, "mean_of_all_copies_eV": {"rev-vdW-DF2": -0.53, "r²SCAN+rVV10": -0.58, "optB88-vdW": -0.65, "RPBE": 0.35}, "in_rev-vdW-DF2": {"copies_by_their_bonds": {"no bond to the slab": 6, "C to 1 Mo (×2); C to 1 Si (×2)": 1}, "bonds_to_the_slab_Å": {"C–Mo": "2.42", "C–Si": "1.94 to 1.95"}, "to_the_nearest_other_copy_Å": "3.44 to 3.63", "mean_bader_charge_e": -0.21, "work_function_eV": 4.27, "largest_move_of_a_slab_atom_Å": 0.13, "structure_Å": "C 9.49 4.55 1.75; C 8.02 4.10 1.87; C 7.82 2.70 2.33; C 8.69 1.73 1.96; C 9.94 2.07 1.27; C 10.36 3.42 1.27; C 1.23 10.43 3.91; C 1.96 9.25 3.99; C 2.74 8.99 5.12; C 2.79 9.91 6.16; C 2.05 11.10 6.08; C 1.28 11.36 4.95; C -1.70 7.84 3.74; C -0.78 6.79 3.76; C -0.06 6.50 4.92; C -0.27 7.26 6.07; C -1.19 8.31 6.06; C -1.91 8.60 4.89; C 6.66 8.51 5.28; C 6.23 8.85 3.99; C 6.99 8.47 2.88; C 8.18 7.75 3.06; C 8.61 7.41 4.34; C 7.85 7.79 5.45; C -3.72 12.08 5.46; C -4.66 11.42 4.66; C -4.33 11.08 3.35; C -3.07 11.40 2.84; C -2.13 12.06 3.64; C -2.46 12.40 4.95; C 4.47 4.10 3.84; C 3.26 3.60 3.36; C 2.38 4.43 2.67; C 2.72 5.77 2.45; C 3.94 6.27 2.91; C 4.81 5.44 3.61; C 11.46 0.68 4.09; C 10.97 1.90 4.57; C 11.72 3.07 4.41; C 12.97 3.01 3.77; C 13.46 1.79 3.30; C 12.71 0.63 3.47"}}], "denser_layers": "With 8 copies PET-MAD's relaxations left no such layer: a copy rose out of contact with the slab (64 starts). DFT didn't try that count. So the last row is where the search ended, and a real layer may saturate before or after it.", "whether_the_methods_agree_on_further_copies": {"margin_eV": 0.05, "on_each_member's_sign": {"agree": 1, "disagree": 6}, "on_each_pair's_order": {"agree": 0, "disagree": 16, "too_close_to_tell": 5}}, "run_times": ["a search for a fragment's layers with the learned potential PET-MAD (210 atoms): 6,785 s on 16 vCPUs (AMD EPYC).", "anneals by molecular dynamics, and relaxations with a learned potential, and not DFT, 7 runs (102 to 174 atoms): 86 to 151 s each on one shared H100.", "relaxations with a learned potential, and not DFT, 7 runs (102 to 174 atoms): 2 to 3 s each on one shared H100.", "rev-vdW-DF2 relaxation of a slab in our DFT code, 31 runs (90 to 174 atoms): 49 to 1,290 s each on 16 vCPUs (AMD EPYC, Intel Xeon).", "rev-vdW-DF2 single point on a slab in our DFT code, with a search for lower electronic states, 8 runs (90 to 174 atoms): 149 to 1,175 s each on 16 vCPUs (AMD EPYC, Intel Xeon).", "r²SCAN+rVV10 single point on a slab in our DFT code, with a search for lower electronic states, 8 runs (90 to 174 atoms): 187 to 729 s each on 16 vCPUs (AMD EPYC, Intel Xeon).", "optB88-vdW single point on a slab in our DFT code, with a search for lower electronic states, 8 runs (90 to 174 atoms): 67 to 428 s each on 16 vCPUs (AMD EPYC, Intel Xeon).", "RPBE single point on a slab in our DFT code, with a search for lower electronic states, 8 runs (90 to 174 atoms): 54 to 283 s each on 16 vCPUs (AMD EPYC, Intel Xeon).", "a run of our DFT code that needed more memory (150 atoms): 2,574 s on 16 vCPUs (Intel Xeon).", "rev-vdW-DF2 single point on a slab in our DFT code, with a search for lower electronic states (150 atoms): 302 s on 32 vCPUs (AMD EPYC)."]}